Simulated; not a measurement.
{"formula": "K3Co2Br8", "space_group": "R-3m", "property": "electric field gradients and quadrupole couplings", "method": {"name": "r²SCAN+U+rVV10 (U = 2.3 eV on Co)", "program": "dft", "known_error": "In our tests on 74 crystals, none a known magnet or with a U, 83 quadrupole couplings lay typically 10% from the measured ones, but small ones can be far off, and in four salts with nearly degenerate d orbitals Fe's Mössbauer splittings were mostly 1.6 to 3 times too large."}, "notes": ["The gradients are for atoms at rest. Vzz is the tensor's principal value of largest size. A coupling is the size of eQVzz/h, for the isotope's tabulated quadrupole moment Q (Stone, IAEA, INDC(NDS)-0833, 2021). A site's number counts its element's sites in the structure's order.", "The gradients are those of the magnetic state, whose order, uneven filling of the orbitals or slight distortion can give a site a gradient or an asymmetry that the structure's symmetry forbids. Where it makes a site's atoms differ, the largest is given. An NQR line leaves out the hyperfine field of that order, which would split it.", "The remaining notes are on the crystal's structure and ground state.", "r²SCAN+U+rVV10 can choose the wrong magnetic order, or give one to a crystal that really has none."], "caution": "Some of these results are doubtful; see the notes after them.", "values": {"sites": {"K1": {"Vzz_1e21_V_per_m2": -1.34, "asymmetry": 0.0, "isotope": "39K", "quadrupole_coupling_size_MHz": 1.95, "highest_NQR_line_MHz": 0.976}, "K2": {"Vzz_1e21_V_per_m2": -0.91, "asymmetry": 0.0, "isotope": "39K", "quadrupole_coupling_size_MHz": 1.32, "highest_NQR_line_MHz": 0.661}, "Co": {"Vzz_1e21_V_per_m2": 0.31, "asymmetry": 0.0, "isotope": "59Co", "quadrupole_coupling_size_MHz": 3.19, "highest_NQR_line_MHz": 0.683}, "Br1": {"Vzz_1e21_V_per_m2": 17.5, "asymmetry": 0.0, "Vzz_axis": "along c (towards a neighbouring Co)", "isotope": "79Br", "quadrupole_coupling_size_MHz": 131, "highest_NQR_line_MHz": 65.3}, "Br2": {"Vzz_1e21_V_per_m2": 23.5, "asymmetry": 0.15, "Vzz_axis": "towards a neighbouring Co", "isotope": "79Br", "quadrupole_coupling_size_MHz": 175, "highest_NQR_line_MHz": 88.1}}}, "structure": {"cell": {"a": 7.226, "c": 27.6}, "sites": [["K", "3a", 0, 0, 0], ["K", "6c", 0, 0, 0.2044], ["Co", "6c", 0, 0, 0.4035], ["Br", "6c", 0, 0, 0.3179], ["Br", "18h", 0.1587, 0.8413, 0.1034]], "relaxed_in": "r²SCAN+U+rVV10 (U = 2.3 eV on Co)", "starting_structure": "a calculated one from the Alexandria database"}, "ground_state": {"method": "r²SCAN+U+rVV10", "program": "dft", "energy_above_hull_meV_per_atom": 85, "magnetic_order": "antiferromagnetic", "kind_of_order_is_decided_in_this_method": false}, "notes_on_the_results": {"notes": ["By Löwdin's projections, Br1's p orbital along the axis of Vzz holds 1.77 electrons, and the two across it 1.93 each on average; Br2's p orbital along the axis of Vzz holds 1.71 electrons, and the two across it 1.92 each on average. These counts move charge from anions to cations, so they compare only between sites with like neighbours, and to about 0.03 electron. In our tests such counts followed large changes of a gradient, but not always those of about 10%.", "At K1, K2 and Co, a coarser mesh of k-points may change the gradient by up to a quarter, or by 0.04 × 10²¹ V/m² where it is small.", "The remaining notes are on the crystal's structure and ground state.", "The magnetic order is undecided, since the lowest states are too close to rank with confidence.", "The electrons with a U may settle in several states, and this is the lowest that a search found in this cell.", "The crystal comes out as a metal with its U, which suits insulators: a U favours moments, and an order of charges or orbitals that would open a gap can be missed."]}, "run_times": {"this_property": ["r²SCAN+U+rVV10 single point with electric field gradients, 2 runs (26 atoms, spin-polarised): 58 s (144 k-points) and 58 s (100 k-points) on 16 vCPUs (Intel Xeon).", "r²SCAN+U+rVV10 single point (26 atoms, 121 k-points, spin-polarised): 78 s on 16 vCPUs (Intel Xeon).", "Together these used 52 vCPU-minutes."]}}